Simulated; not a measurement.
{"formula": "Co2Ta9S6", "space_group": "P-62m", "property": "surface energy and work function", "of": {"face": "(1 0 -1 1)", "terminations": ["Ta, with S at 0.14 Å beneath it as cut", "Co, with TaS at 0.11 Å beneath it as cut"]}, "method": {"name": "r²SCAN on a slab", "program": "dft", "known_error": "In our r²SCAN tests on four faces of Fe and Ni, work functions were 0.25 to 1.0 eV too low, and Fe's mean surface energy matched measurement; other magnets' are untested."}, "notes": ["The slab was started in the crystal's magnetic order, and no other was tried at the face.", "The surface stress is rough: in our test on one face of a metal, it went from 0.8 to 1.9 N/m with the mesh and the thickness.", "The moments are sizes, for each element's outermost atoms, however deep those lie. Each is within a sphere whose radius is about 0.4 of its atom's shortest bond, so a change in that bond at the face changes the value by that alone.", "The slab's two sides differ, so its energy and stress are their means, and any pair of numbers is in the order of the terminations.", "The slab is bare and stoichiometric. A learned potential (PET-OMat) chose its cut and starting positions, from which r²SCAN relaxed it, with its middle held. A reconstruction may have been missed, and no other thickness was tried.", "The values leave out spin–orbit coupling.", "The remaining notes are on the crystal's structure and ground state.", "A measured crystal that otherwise matches it is reported with a distortion to a lower symmetry, which the calculated one lacks.", "r²SCAN can give a metal moments that are too large, or that the real one lacks, and can choose the wrong order."], "caution": "Some of these results are doubtful; see the notes after them.", "values": {"mean_surface_energy_J_per_m2": 1.95, "work_function_eV": [3.85, 4.0], "mean_tensile_surface_stress_averaged_over_directions_N_per_m": 1.0, "outer_atoms_move_out_from_slab_middle_A": [{"Ta": -0.3}, {"Co": -0.05}], "moment_within_spheres_of_topmost_atoms_μB": [{"Co": 1.87}, {"Co": 1.42}], "their_moment_within_spheres_in_the_crystal_μB": [{"Co": 0.96}, {"Co": 0.96}]}, "structure": {"cell": {"a": 10.224, "c": 3.346}, "sites": [["Co", "2c", "1/3", "2/3", 0], ["Ta", "3f", 0.4556, 0, 0], ["Ta", "6k", 0.2002, 0.737, 0.5], ["S", "3f", 0.7037, 0, 0], ["S", "3g", 0.2728, 0, 0.5]], "relaxed_in": "r²SCAN", "starting_structure": "a calculated one from the Materials Project", "slab": {"atoms": 68, "thickness_A": 12.5, "surface_cell": {"a": 10.23, "b": 10.76, "gamma": 61.6}}}, "ground_state": {"method": "r²SCAN", "program": "dft", "energy_above_hull_meV_per_atom": 0, "magnetic_order": "antiferromagnetic"}, "notes_on_the_results": {"notes": ["Relaxing forms new Ta–S bonds of 2.53 Å in place of severed ones.", "It moves S atoms by up to 1.9 Å, so the values are of a face that has rearranged, and may no longer end as it was cut.", "The cut breaks 22.7 Ta–Ta (3.06 to 3.55 Å), 11.4 Ta–S (2.41 to 2.54 Å) and 8.3 Co–Ta (2.47 to 2.99 Å) bonds per nm², for the two new faces together.", "Another cut of this face gives 1.93 J/m², as the mean of its two sides.", "The remaining notes are on the crystal's structure and ground state.", "In its magnetic order, a distortion shifts atoms by up to 0.01 Å, which is averaged out in the structure that is given."]}, "run_times": {"this_property": ["The learned potential PET-OMat, first guess at the structure, which DFT may not use (34 atoms): 16 s on 4 vCPUs (AMD EPYC).", "The learned potential PET-OMat, screening and relaxations of candidate slabs, 4 runs: from 9 s (at most 96 atoms) to 2.3 min (at most 96 atoms, 3 faces) on 16 vCPUs, summing to 5.4 min.", "r²SCAN relaxation in a fixed cell, 3 runs (68 atoms, spin-polarised, cell with vacuum): from 10 min (16 k-points, 7 steps) to 15 min (16 k-points, 10 steps) on 16 vCPUs (AMD EPYC), summing to 37 min.", "r²SCAN relaxation in a fixed cell (102 atoms, 18 k-points, spin-polarised, cell with vacuum, 6 steps): 6.3 min on 32 vCPUs (AMD EPYC).", "r²SCAN single point, 6 runs (spin-polarised): from 4.8 min (68 atoms, 81 k-points, cell with vacuum) to 7.0 min (68 atoms, 36 k-points, cell with vacuum) on 32 vCPUs (AMD EPYC), summing to 36 min.", "r²SCAN single point (34 atoms, 396 k-points, spin-polarised): 5.5 min on 16 vCPUs (AMD EPYC).", "Together these used 35 vCPU-hours.", "These runs were for 4 cuts of its faces together."]}}